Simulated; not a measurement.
{"formula": "Na3MnBr6", "space_group": "C2/c", "property": "effective masses", "method": {"name": "r²SCAN+U+rVV10 without spin–orbit coupling or phonons, as the bare bands' conductivity masses, averaged over each edge's carriers at 300 K", "program": "The DFT code and BoltzTraP2 26.3.1"}, "notes": ["A carrier's mass is the harmonic mean over directions.", "The distance to the next band is the least at one k-point, among the states within 0.1 eV of the edge.", "A density-of-states mass is that of one band with both spins which would hold as many carriers.", "The moments are held in their order, which a real crystal may have lost at 300 K. Another order, even of nearly the same energy, can halve or double a heavy mass.", "These masses can depend strongly on the U, and with the same U two codes differed by a quarter in one of our tests. Real carriers in such a crystal may hop as small polarons, which are left out.", "Coordinates of k are in the reciprocal axes of the conventional cell.", "The remaining notes are on the crystal's structure and ground state.", "In our tests on five chlorides and bromides, the gap in r²SCAN with a U was up to 1.5 eV too narrow.", "r²SCAN+U+rVV10 can choose the wrong magnetic order, or give one to a crystal that really has none."], "caution": "Some of these results are doubtful; see the notes after them.", "structure": {"cell": {"a": 7.035, "b": 12.681, "c": 12.695, "beta": 92.48}, "sites": [["Na", "4e", 0, 0.0082, 0.25], ["Na", "8f", 0.0032, 0.3363, 0.961], ["Mn", "4e", 0, 0.3346, 0.25], ["Br", "8f", 0.1313, 0.1844, 0.1276], ["Br", "8f", 0.1582, 0.4759, 0.1287], ["Br", "8f", 0.2079, 0.1578, 0.6326]], "relaxed_in": "r²SCAN+U+rVV10 (U = 1.7 eV on Mn)", "starting_structure": "a calculated one from the Open Quantum Materials Database"}, "values": {"electron_mass_mₑ": 3.2, "electron_masses_by_direction_mₑ": {"at 8° from [101]": 1.8, "at 24° from [10−1]": 2.9, "along b": 19}, "electron_density_of_states_mass_mₑ": 3.0, "effective_density_of_conduction_states_at_300_K_per_cm3": 1.3e+20, "conduction_bottom_at": "near k = (0.4, 0, −0.49)", "distance_to_the_next_conduction_band_of_its_spin_eV": 0.04, "distance_to_the_conduction_bottom_of_the_other_spin_eV": 3.17, "hole_mass_mₑ": 4.1, "hole_masses_by_direction_mₑ": {"along [10−1]": 1.7, "along b": 9.4, "at 30° from the normal to the bc plane": 34}, "hole_density_of_states_mass_mₑ": 3.3, "effective_density_of_valence_states_at_300_K_per_cm3": 1.5e+20, "valence_top_at": "Γ", "distance_to_the_next_valence_band_of_its_spin_eV": 0.0, "distance_to_the_valence_top_of_the_other_spin_eV": 0.59}, "ground_state": {"method": "r²SCAN+U+rVV10", "program": "dft", "energy_above_hull_meV_per_atom": 63, "magnetic_order": "ferromagnetic"}, "notes_on_the_results": {"notes": ["The gap of these bands, 0.11 eV, is well under HSE06's, 0.83, so their edges may be other states than the real ones, or have other shapes.", "The real crystal may be a metal, without these band edges.", "The remaining notes are on the crystal's structure and ground state.", "The crystal's relaxation began in space group P-31c with 20 atoms in the primitive cell, and didn't keep that symmetry."], "on_the_method": {"known_error": "We have no test on magnets or on bands as narrow as its electrons' and holes', whose masses depend strongly on the functional and the U, and whose real carriers often hop as small polarons."}}, "run_times": {"this_property": ["r²SCAN+U+rVV10 single point with band energies, 6 runs (20 atoms, 75 k-points, spin-polarised): from 21 s (bands at 1 k-point) to 2.8 min (bands at 226 k-points) on 16 vCPUs, summing to 7.9 min.", "BoltzTraP2, band interpolation and Boltzmann transport (20 atoms, 4 bands, 493 irreducible k-points): 3 s on 4 vCPUs (AMD EPYC).", "Together these used 2.1 vCPU-hours."]}}